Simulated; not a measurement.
{"formula": "Na2SrPuF8", "space_group": "I-4m2", "property": "magnetic ground state among collinear orders", "method": {"name": "r²SCAN+U (U = 1 eV on Pu)", "program": "dft", "known_error": "Our tests don't give its error for the magnetic order of a compound of Np or Pu, and it can choose the wrong order, or give one to a crystal that really has none."}, "notes": ["The moments are spins alone, and a site's is that within a sphere whose radius is about 0.4 of its atom's shortest bond.", "The values with spin–orbit coupling rest on a further run, with no atom moved and the spins started along c. All the others leave it out. A small change in an actinide's spin doesn't show that the coupling matters little.", "The moments on plutonium are the spins alone, without the orbital moment, which opposes the spin and is usually as large or larger. The real moments on plutonium, and their order, may be quite different, or they may vanish."], "caution": "Some of these results are doubtful; see the notes after them.", "structure": {"cell": {"a": 5.538, "c": 11.162}, "sites": [["Na", "2a", 0, 0, 0], ["Na", "2c", 0, 0.5, 0.25], ["Sr", "2b", 0, 0, 0.5], ["Pu", "2d", 0, 0.5, 0.75], ["F", "16j", 0.2348, 0.2621, 0.8677]], "relaxed_in": "r²SCAN+U (U = 1 eV on Pu)", "starting_structure": "a calculated one from the Alexandria database"}, "values": {"magnetic_order": "ferromagnetic", "kind_of_order_is_decided_in_this_method": false, "net_moment_μB_per_formula_unit": 4.0, "magnetisation_T": 0.27, "site_moments_μB": {"Pu": 3.59}, "with_spin_orbit": {"sizes_of_spin_moments_μB": {"Pu": 3.44}, "net_spin_moment_μB_per_formula_unit": 3.85}, "without_it_on_the_same_k_points": {"sizes_of_spin_moments_μB": {"Pu": 3.59}, "net_spin_moment_μB_per_formula_unit": 4.0}, "list_of_orders": [{"order": "spins opposed in none of the Pu–Pu pairs at 5.54 Å and all at 6.82 Å", "energy_meV_per_magnetic_atom": -0.1}, {"order": "parallel spins", "energy_meV_per_magnetic_atom": 0}, {"order": "spins opposed in half of the Pu–Pu pairs at 5.54 Å and half at 6.82 Å", "energy_meV_per_magnetic_atom": 0.1}, {"order": "spins opposed in all of the Pu–Pu pairs at 5.54 Å and half at 6.82 Å", "energy_meV_per_magnetic_atom": 0.1}]}, "ground_state": {"method": "r²SCAN+U", "program": "dft", "energy_above_hull_meV_per_atom": 1}, "notes_on_the_results": {"notes": ["By their coarse meshes of k-points, the list's energies can be several meV off.", "The lowest orders that were compared lie within 1 meV per magnetic atom of each other, so in this method the crystal would order only below about 10 K, if at all, unless other pairs of spins couple more strongly.", "The magnetic order is undecided, since the lowest states are too close to rank with confidence. One of them has opposed spins and no net moment, and the values are for another.", "This is the lowest state found from six collinear starts. The list's distances and energies, per Pu, are from rougher runs with fewer k-points, on the structure relaxed from parallel spins. With the full k-points, and relaxed only where that promised a gain, the best other state lies within 0.1 meV per Pu of it. In the rougher runs, an opposed order at +0.1 meV per Pu has a gap in r²SCAN+U that is 0.07 eV wider than parallel spins'.", "An order of the f orbitals shifts atoms by up to 0.03 Å, which is averaged out in the structure that is given. Before that averaging, Pu has 8 F (6 at 2.26 and 2 at 2.30 Å).", "The electrons with a U may settle in several states, and this is the lowest that a search found in this cell. The orbitals with a U have less symmetry than the starting structure, and the atoms were free to follow. A run that starts from free atoms' orbitals, with high parallel spins, ends instead in another insulating state. That lies 5 meV per atom above the lowest state that a search of the orbitals finds, with both on a starting guess that a learned potential had relaxed and DFT hadn't."]}}